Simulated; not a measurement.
{"material": "amorphous Ge₃₄S₃₇Te₂₉", "family": "selector and phase-change alloys", "design": {"base": "Te", "second": "Ge", "second_percent": 34, "third": "S", "third_percent": 37, "fourth": null, "fourth_percent": 0}, "nominal_atomic_percent": {"Ge": 34.0, "S": 37.0, "Te": 29.0}, "method": "One cell of this glass, which learned potentials quenched from the melt and DFT then relaxed. One cell's values scatter about the glass's. The melts were cooled under a load, which was chosen to bring six trial glasses near their measured densities. So fast a quench leaves more disorder than a real glass has, and the composition may really crystallise or unmix. VASP then calculated the cells in r²SCAN+rVV10 at one k-point, without spin. A cell counts as relaxed if no force is over 0.15 eV/Å. A learned potential proposes how the ions follow a strain or a field, and directions in which it slides are pinned. That can leave one cell's modulus a fifth too high. The moduli are Voigt's averages, an upper bound. Neighbours are counted within 0.4 Å of the sum of their covalent radii but not across four-membered rings, and their means are over the atoms. The mean bond length averages each kind of bond's median. The formation energy is from the elements' crystals and molecules, whose runs had their own cutoff and k-meshes, with no correction. The electrons' responses are plain r²SCAN's. The spectrum is of independent electrons on a finer mesh, with the empty bands raised by HSE06's shift. Tauc's line is fitted where α is 100,000 to 400,000 per cm. The index is at 1550 nm, from that spectrum alone. The index leaves out the defects' absorption, below the Tauc gap or under 0.25 eV in r²SCAN. A nearly gapless cell's index can be a fifth from the others'.", "check_against_measurements": {"summary": "Against measurements on chalcogenide films and glasses, this method's mean error, and its root-mean-square error in a change, were: density 3% low and 4% (32 cases, and 1 with no value); Young's modulus 14% low and 20% (32 cases); index 7% high and 11% (18 cases); dielectric constant κ 4% high and 24% (8 cases, and 2 with no value); Tauc gap 22% low and 29% (27 cases). Over amorphous materials of all sorts, they were 1% high and 2% for 50 bond lengths, and 1% high and 13% for 53 coordination numbers. Between like materials the Tauc gap did no better than predicting no change. There were too few cases to judge dielectric constant κ. No formation energy or thermal conductivity was compared.", "properties": {"density": {"bar": "met", "least_change_taken_as_resolved": "10%"}, "Young's modulus": {"bar": "missed, with an error in a change of 20%, against a bar of 13% and 44% for predicting no change", "least_change_taken_as_resolved": "22%"}, "refractive index": {"bar": "missed, with an error in a change of 11%, against a bar of 3.5% and 22% for predicting no change", "least_change_taken_as_resolved": "13%"}, "mean bond length": {"bar": "missed, with an error in a change of 2.7% among films, against a bar of 2% and 22% for predicting no change", "least_change_taken_as_resolved": "4%"}, "mean coordination number": {"bar": "missed, with an error in a change of 13% (15% among films), against a bar of 10% and 69% for predicting no change", "least_change_taken_as_resolved": "17%"}}, "failed": {"Tauc gap, between like materials": "an error in a change of 29%, against a bar of 9% and 24% for predicting no change"}}, "atoms_in_the_cell": {"Ge": 34, "S": 37, "Te": 29}, "density_g_per_cm3": 4.151, "youngs_modulus_gpa": 20.945, "mean_coordination": 2.72, "mean_bond_length_angstrom": 2.432, "formation_energy_ev_per_atom": -0.129, "bulk_modulus_gpa": 14.551, "shear_modulus_gpa": 8.311, "failures": [], "structure_from_the_learned_potential": {"cubic_cell_side_angstrom": 14.321, "positions_angstrom": {"Ge": [[11.526, 13.167, 11.424], [11.89, 5.23, 13.741], [6.994, 2.146, 9.114], [3.222, 3.309, 4.051], [0.292, 6.992, 9.02], [0.331, 4.03, 3.365], [2.501, 12.654, 9.857], [6.579, 7.62, 12.572], [11.194, 7.651, 10.766], [11.559, 12.861, 7.078], [4.043, 9.829, 14.112], [10.744, 4.803, 3.006], [8.413, 13.359, 14.145], [13.378, 1.637, 12.576], [5.573, 4.214, 6.742], [13.652, 10.157, 10.131], [4.104, 3.985, 9.924], [0.486, 3.36, 9.962], [2.385, 12.819, 1.266], [1.688, 11.284, 4.341], [2.09, 9.223, 5.853], [2.896, 8.766, 10.614], [3.265, 0.833, 3.551], [0.38, 14.269, 10.062], [4.622, 10.208, 7.995], [7.257, 5.745, 9.454], [6.502, 0.575, 2.101], [10.084, 9.186, 6.687], [8.788, 10.063, 4.221], [8.118, 7.256, 1.923], [12.116, 1.917, 4.643], [9.373, 13.375, 3.182], [3.996, 12.864, 6.142], [5.637, 13.37, 8.931]], "S": [[8.025, 12.154, 4.462], [0.893, 0.434, 12.356], [3.429, 11.717, 2.911], [10.045, 12.613, 1.214], [4.951, 9.331, 10.0], [5.374, 5.669, 10.66], [7.623, 0.014, 9.329], [6.796, 2.384, 6.905], [5.16, 2.082, 10.378], [3.6, 4.174, 7.749], [4.567, 12.801, 10.796], [10.388, 3.337, 4.683], [9.188, 6.323, 3.668], [8.525, 1.076, 2.97], [8.154, 9.496, 2.184], [2.889, 11.721, 13.722], [14.111, 4.9, 8.458], [5.103, 4.438, 4.571], [2.738, 11.469, 7.836], [4.378, 8.99, 6.173], [6.34, 11.592, 7.727], [1.623, 10.65, 10.858], [1.552, 1.686, 8.976], [2.48, 7.354, 8.951], [10.97, 9.901, 4.725], [3.102, 0.627, 1.299], [13.895, 7.87, 10.947], [7.975, 8.907, 5.933], [13.514, 2.14, 2.917], [11.261, 5.486, 11.613], [5.414, 0.398, 4.036], [4.217, 0.214, 7.691], [11.591, 0.452, 13.175], [1.414, 3.832, 5.319], [6.799, 6.013, 7.27], [6.511, 12.961, 0.967], [12.834, 2.516, 10.594]], "Te": [[8.819, 3.732, 10.022], [11.133, 6.939, 7.404], [13.057, 6.064, 3.394], [13.67, 8.17, 6.909], [6.086, 2.428, 0.324], [10.742, 0.861, 7.95], [11.714, 13.552, 4.354], [2.129, 7.75, 3.619], [14.138, 13.046, 1.455], [5.595, 6.514, 1.516], [12.415, 7.552, 0.583], [10.087, 11.147, 8.393], [12.924, 11.079, 12.632], [2.405, 4.344, 1.807], [6.46, 10.188, 13.371], [13.112, 1.87, 7.021], [14.059, 3.789, 13.93], [8.993, 12.11, 11.968], [1.459, 13.87, 5.172], [8.31, 1.55, 13.297], [14.111, 10.609, 2.659], [10.31, 3.601, 0.79], [10.815, 9.157, 13.202], [4.384, 8.87, 2.375], [2.185, 4.295, 11.669], [8.255, 7.974, 10.288], [13.991, 12.158, 7.242], [2.857, 7.778, 12.999], [8.837, 6.804, 13.82]]}}, "structure_relaxed_by_dft": {"cubic_cell_side_angstrom": 14.33, "positions_angstrom": {"Ge": [[11.616, 13.185, 11.523], [11.888, 5.27, 13.705], [6.962, 2.167, 9.12], [3.25, 3.322, 4.057], [0.28, 6.992, 9.052], [0.305, 4.009, 3.349], [2.542, 12.672, 9.867], [6.494, 7.578, 12.709], [11.162, 7.726, 10.736], [11.54, 12.913, 7.056], [4.052, 9.873, 14.102], [10.727, 4.812, 2.975], [8.391, 13.337, 14.141], [13.461, 1.602, 12.658], [5.536, 4.257, 6.742], [13.709, 10.131, 10.169], [4.065, 4.004, 9.915], [0.459, 3.332, 9.981], [2.422, 12.837, 1.324], [1.642, 11.252, 4.365], [2.088, 9.158, 5.872], [2.928, 8.777, 10.628], [3.285, 0.829, 3.614], [0.381, 14.249, 10.138], [4.638, 10.198, 7.991], [7.224, 5.755, 9.467], [6.52, 0.606, 2.077], [10.106, 9.141, 6.682], [8.806, 10.069, 4.213], [8.132, 7.266, 1.909], [12.074, 1.921, 4.593], [9.375, 13.373, 3.132], [3.957, 12.828, 6.145], [5.647, 13.391, 8.909]], "S": [[8.021, 12.166, 4.426], [0.993, 0.443, 12.423], [3.453, 11.724, 2.989], [10.048, 12.581, 1.168], [4.988, 9.355, 10.012], [5.33, 5.699, 10.653], [7.633, 0.038, 9.285], [6.749, 2.411, 6.908], [5.137, 2.106, 10.405], [3.551, 4.184, 7.737], [4.629, 12.815, 10.798], [10.355, 3.352, 4.662], [9.134, 6.291, 3.664], [8.569, 1.082, 2.905], [8.171, 9.513, 2.162], [2.862, 11.747, 13.76], [14.108, 4.888, 8.486], [5.096, 4.535, 4.574], [2.736, 11.418, 7.873], [4.393, 8.982, 6.166], [6.349, 11.608, 7.703], [1.701, 10.674, 10.921], [1.517, 1.664, 8.978], [2.479, 7.377, 8.959], [10.988, 9.902, 4.727], [3.118, 0.644, 1.345], [13.929, 7.855, 10.991], [7.979, 8.925, 5.928], [13.489, 2.125, 2.871], [11.301, 5.543, 11.567], [5.486, 0.446, 4.035], [4.164, 0.192, 7.702], [11.709, 0.408, 13.333], [1.405, 3.829, 5.302], [6.77, 6.051, 7.289], [6.495, 12.967, 0.967], [12.84, 2.457, 10.673]], "Te": [[8.789, 3.746, 10.046], [11.12, 6.864, 7.378], [13.061, 6.066, 3.35], [13.658, 8.073, 6.877], [6.075, 2.449, 0.301], [10.782, 0.921, 7.914], [11.709, 13.564, 4.322], [2.208, 7.779, 3.596], [14.185, 13.065, 1.526], [5.607, 6.589, 1.473], [12.456, 7.571, 0.545], [10.194, 11.099, 8.411], [12.993, 11.026, 12.686], [2.352, 4.278, 1.77], [6.487, 10.182, 13.377], [13.142, 1.89, 6.94], [14.076, 3.838, 13.934], [9.016, 12.179, 11.927], [1.417, 13.829, 5.269], [8.301, 1.492, 13.278], [14.127, 10.57, 2.609], [10.281, 3.617, 0.736], [10.786, 9.168, 13.207], [4.434, 8.992, 2.37], [2.142, 4.305, 11.686], [8.222, 7.969, 10.339], [13.942, 12.17, 7.227], [2.858, 7.782, 13.03], [8.853, 6.821, 13.804]]}}, "run_times": ["melt and quench on a learned NEP in LAMMPS, and an anneal on PET-MAD-S 1.6, 6 runs (100 atoms): 1,130 to 1,155 s each on 4 vCPUs (AMD EPYC).", "r²SCAN+rVV10 relaxation in VASP, 6 runs (100 atoms): 350 to 1,947 s each on 16 vCPUs (AMD EPYC, Intel Xeon).", "r²SCAN response to a field in VASP, 4 runs (100 atoms): 1,207 to 4,208 s each on 16 vCPUs (AMD EPYC, Intel Xeon).", "r²SCAN+rVV10 force constants in VASP, 4 runs (100 atoms): 527 to 999 s each on 16 vCPUs (AMD EPYC, Intel Xeon).", "r²SCAN+rVV10 elastic constants in VASP, 6 runs (100 atoms): 911 to 1,810 s each on 16 vCPUs (AMD EPYC).", "HSE06 levels in VASP, 4 runs (100 atoms): 166 to 259 s each on 16 vCPUs (AMD EPYC, Intel Xeon).", "r²SCAN optical spectrum in VASP, 4 runs (100 atoms): 457 to 793 s each on 16 vCPUs (AMD EPYC, Intel Xeon)."]}